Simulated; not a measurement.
{"formula": "MnPdAuZn", "space_group": "I-4m2", "property": "optical response and colour of a metal", "method": {"name": "r²SCAN", "program": "dft", "known_error": "In our tests on 21 metals, its reflectance near 633 nm missed the measured one by 4 percentage points in the median, but by 19 to 28 in copper, TiN and AuAl₂, and in an earlier test by 38 in VN."}, "notes": ["The spectrum is that of independent particles, without local fields or spin–orbit coupling. The free electrons' damping isn't calculated, but taken as 0.1 eV. The transitions between bands are smeared by 0.1 eV, and their lifetimes, which would smooth peaks and dips, are left out.", "A reflectance is a flat surface's at normal incidence, and the colour is that of its mirror reflection in daylight. They and ε are means over polarisations. The film is free-standing and has that mean ε, and the sunlight is AM1.5G. The sphere is far smaller than the wavelength, and a value for a range is a mean over photon energy.", "r²SCAN puts the filled d bands of Au too high, so any transitions from them begin too low, in a true metal by some tenths of an eV. These are the figures of the magnetic order that is given, and can change much with that order. The plasma energy and colour can be far off if the moments are false.", "The lowest plasmon is taken as the first energy at which ε₁ rises through zero with an ε₂ under 2, or under 5 if that zero is sharp.", "The remaining notes are on the crystal's structure and ground state.", "A non-collinear magnetic order, of which none was calculated, may be lower.", "r²SCAN can give a metal moments that are too large, or that the real one lacks, and can choose the wrong order."], "caution": "The crystal's structure or ground state is in some doubt; see the notes after the results.", "values": {"unscreened_plasma_energy_of_free_electrons_eV": 6.14, "least_unscreened_plasma_energy_over_polarisations_eV": 5.62, "polarisation_of_plasmon_and_onset": "along c", "lowest_plasmon_eV": null, "interband_onset_eV": null, "reflectance_percent": {"450 nm": 46, "550 nm": 51, "633 nm": 60, "650 nm": 61}, "permittivity_at_633_nm": {"ε1": -6.4, "ε2": 14}, "interband_ε2": {"0.5 eV": 45, "0.75 eV": 30, "1 eV": 30, "1.25 eV": 22, "1.5 eV": 17, "2 eV": 13, "3 eV": 12, "5 eV": 6.5}, "plasmonic_quality_−ε1/ε2_at_633_nm": 0.46, "colour_CIELAB": {"L*": 78, "a*": 4, "b*": 6, "C*": 7}, "sunlight_absorbed_by_an_opaque_piece_percent": 36, "daylight_through_a_10_nm_film_percent": 33, "width_of_hyperbolic_range_eV": 0.0, "absorption_of_a_small_sphere_in_water_um2_per_um3": {"400 to 700 nm": 20, "700 to 1350 nm": 5.2}, "mean_interband_ε2_from_800_to_2500_nm": 27}, "structure": {"cell": {"a": 4.005, "c": 7.527}, "sites": [["Mn", "2a", 0, 0, 0], ["Pd", "2c", 0, 0.5, 0.25], ["Au", "2d", 0, 0.5, 0.75], ["Zn", "2b", 0, 0, 0.5]], "relaxed_in": "r²SCAN", "starting_structure": "a calculated one from the Alexandria database"}, "ground_state": {"method": "r²SCAN", "program": "dft", "energy_above_hull_meV_per_atom": 64, "magnetic_order": "ferromagnetic", "kind_of_order_is_decided_in_this_method": false}, "notes_on_the_results": {"notes": ["The free electrons' plasma energy is 6.14 eV (5.6 across c and 7.1 along c). The plasmon is given for light polarised along c, where the crystal conducts best. That polarisation's ε₁ first rises through zero at 2.54 eV, but with an ε₂ of 10 that is too damped to count as a plasmon. That polarisation has no plasmon up to 24 eV.", "For light polarised along c, the ε₂ of the transitions between bands is already over 1 at 0.3 eV, the lowest energy that is looked at, so no onset is given.", "At 633 nm, depending on the polarisation, it reflects 58% across c and 63% along c, a contrast of 5 points.", "The absorption of a small sphere of it in water has no strong, clear peak between 0.5 and 5 eV, but rises to 79 μm² per μm³ by 5 eV. The sphere's plasmon needs ε₁ near −3.5 and a small ε₂.", "From 2.54 eV to 2.92 eV, ε₁ is negative for one polarisation and positive for another, and that is the widest of several such stretches. But to count as hyperbolic it has to be larger in size than ε₂ in both, and no such range is 0.05 eV wide. Within that stretch it comes nearest at 2.71 eV, where ε is −1.9 + 12i across c and 1.9 + 11i along c.", "The remaining notes are on the crystal's structure and ground state.", "The magnetic order is undecided, since the lowest states are too close to rank with confidence."]}, "run_times": {"this_property": ["r²SCAN single point with independent-particle optics (4 atoms, 4,800 k-points, 66 bands, k·p interpolation between the k-points, spin-polarised): 71 s on 16 vCPUs (AMD EPYC)."]}}